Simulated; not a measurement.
{"formula": "C5H5CoN5O3", "space_group": "P-1", "property": "Bader charges", "method": {"name": "r²SCAN+rVV10, with Bader's analysis of the density", "program": "our DFT code", "known_error": "In our tests on over 100 crystals, our DFT code's and VASP's mean charges of an element differed by 0.01 e in the median, and by about 0.3 e at most, in perchlorates, where our DFT code's match a calculation with all the electrons."}, "notes": ["Sites are numbered by element in the order of the structure's list, and are given only where an element's atoms differ by 0.05 e or more.", "A Bader charge is not an oxidation state: in a salt it's usually smaller, and in an alloy it also counts how the atoms share the space.", "Our own script averages the atoms' charges, and gives any maximum of the density on a bond between two like atoms of a non-metal or metalloid to those atoms.", "The remaining notes are on the crystal's structure and ground state.", "r²SCAN makes azides too stable beside N₂. So an azide can seem stable though the real one would release energy by giving off N₂.", "Without a U, the gap in r²SCAN+rVV10 of a compound with moments on an open d shell can be several times too narrow.", "r²SCAN+rVV10 can choose the wrong magnetic order, or give one to a crystal that really has none."], "values": {"mean_charges_e": {"Co": 1.39, "C": 0.8, "O": -1.26, "N": -0.66, "H": 0.35}, "charges_of_unlike_sites_e": {"C1": 1.77, "C2": 0.54, "C3": 0.56, "C4": 0.54, "C5": 0.57, "N1": -0.42, "N2": -0.22, "N3": -1.31, "N4": -0.07, "N5": -1.3, "H1": 0.64, "H2": 0.66, "H3": 0.15, "H4": 0.16, "H5": 0.13}, "mean_basin_volumes_Å3": {"Co": 9.4, "C": 7.9, "O": 16.5, "N": 12.5, "H": 3.8}}, "structure": {"cell": {"a": 6.96, "b": 6.993, "c": 7.957, "alpha": 105.83, "beta": 95.57, "gamma": 101.64}, "sites": [["Co", "2i", 0.0613, 0.0427, 0.2179], ["C", "2i", 0.2697, 0.7711, 0.3375], ["C", "2i", 0.3022, 0.8096, 0.7923], ["C", "2i", 0.3792, 0.1054, 0.7169], ["C", "2i", 0.4247, 0.9108, 0.279], ["C", "2i", 0.4985, 0.797, 0.8017], ["O", "2i", 0.097, 0.8083, 0.3266], ["O", "2i", 0.1374, 0.292, 0.4456], ["O", "2i", 0.3196, 0.6396, 0.3979], ["N", "2i", 0.0551, 0.1992, 0.03], ["N", "2i", 0.1577, 0.3503, 0.0129], ["N", "2i", 0.2425, 0.9667, 0.7564], ["N", "2i", 0.2539, 0.4926, 0.9902], ["N", "2i", 0.3639, 0.0603, 0.23], ["H", "2i", 0.0489, 0.2922, 0.5344], ["H", "2i", 0.1934, 0.4313, 0.44], ["H", "2i", 0.1919, 0.6939, 0.8193], ["H", "2i", 0.333, 0.2285, 0.6787], ["H", "2i", 0.4575, 0.3303, 0.1662]], "relaxed_in": "r²SCAN+rVV10", "starting_structure": "a measured one from the Crystallography Open Database"}, "ground_state": {"method": "r²SCAN+rVV10", "program": "our DFT code", "energy_above_hull_meV_per_atom": 248, "magnetic_order": "antiferromagnetic"}, "run_times": {"this_property": ["Our DFT code, r²SCAN+rVV10 single point with Bader charges (76 atoms, 60 k-points, spin-polarised): 2.6 min on 16 vCPUs (AMD EPYC)."]}}